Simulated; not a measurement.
{"property": "hyperfine couplings of a paramagnetic defect, as ESR and ENDOR would see them", "host": "silicon", "formula": "Si", "defect": "Au on a site of Si next to an interstitial Na", "symbol": "Au_Si–Na_i", "charge": 1, "spin_S": "1/2", "method": "Every coupling is calculated by DFT, and not measured, in the plane-wave PAW program VASP 6.6.1 (a patched build), with the tensors as in Szász, Hornos, Marsman and Gali (Phys. Rev. B 88, 075202). Each is under its method's name: the screened hybrid HSE06; DD-PBE0, an unscreened hybrid with a share of 1/ε∞ = 0.089 of exact exchange (with ε∞ from HSE06 in our DFT code); the meta-GGA r²SCAN; or the GGA PBEsol. With less exact exchange a trapped carrier tends to spread further. The cell has 216 sites, on r²SCAN's lattice from our DFT code, with the Γ point alone, a cutoff of 400 eV and the PAW files Au, Na_pv and Si_GW. The starting structure and the spin came from an earlier search over sites, shapes and spins, in r²SCAN and HSE06 in our DFT code. That state was first relaxed more tightly in HSE06 in that program. HSE06 relaxed it at that spin, aiming at forces under 0.05 eV/Å. Each method was then made self-consistent at that one structure and spin, from HSE06's orbitals. To show the one k-point's error, which is probably smaller in the hybrids, PBEsol was also run on a 2×2×2 Monkhorst–Pack mesh. The contact term includes VASP's perturbative term for the core's polarisation at Au, which VASP finds with a GGA's potential in every method. It leaves out the frozen core's polarisation at Na and Si. No quadrupole coupling is given for Au, as the field gradient there depends too much on the PAW file or on spin–orbit coupling. The calculation is scalar-relativistic, with no spin–orbit coupling, and so has no g shift and no orbital term. It has no vibrations either. Nuclear spins, moments and abundances are from EasySpin's table, after Stone (IAEA INDC(NDS)-0658 and 0650).", "lab_check": "For transition-metal guests' own nuclei, the method missed its check against 28 measured couplings: HSE06's median error in a coupling's size was 39%, with 8 within 30%. DD-PBE0's was 39%, r²SCAN's 51% and PBEsol's 48%. Even the 16 d³ and d⁵ ions of V to Fe, which have little orbital moment, were all too small in size in HSE06, by 30 to 57%. The 5 d⁷ and d⁸ ions of Co, Ni and Cu, whose orbital term is left out, were all too large, by 15 to 216%. For nuclei other than transition-metal guests' own, the method passed its check against 73 measured couplings of 45 centres: HSE06's median error in a coupling's size was 7%, with 65 within 30%. DD-PBE0's was 7%, r²SCAN's 10% and PBEsol's 19%. HSE06's median error in 16 measured quadrupole couplings' sizes was 8%, and 58 of 71 centres had the point group of their source's model. Signs weren't checked, and many of the measured values were read from abstracts or from others' tables. Another 8 measured centres have no finished calculation.", "known_error": "In tests in HSE06 on a few centres, the largest coupling of the atom with the most spin changed by up to 7% in a cell twice as large (5 centres, in SiC, AlN, Si₃N₄ and HfO₂), by up to 3% with a higher cutoff and finer grids (9 centres), and by under 1% when relaxed further (10). In the first two of those tests, weaker couplings changed by up to 11% and 6%. All of those were at the Γ point. For five more centres in smaller cells of InGaZnO₄, In₂O₃ and ZnO, three of them at a mean-value point, the higher cutoff and finer grids changed none by over 4%. In narrower gaps the spin reaches further, and the errors are larger: for Se⁺ in Si, in PBEsol, 512 sites on a mesh changed the nearest Si's coupling by about 20%, and a weaker one by over a factor of two. Each PAW file was tested on a few small radicals or free ions, against all-electron X2C in PySCF in the same functional, with the coupling's operator by our own code. Each isotope below has VASP's error in a for the worst test with s-like spin, and for the worst with pure p or d spin, whose a comes from polarisation alone, where there was such a test. Those errors are percentages of the all-electron HSE06 value, and a positive one lies on the side away from zero. With p or d spin, much of r²SCAN's and PBEsol's difference from HSE06 in a is this error in the core's treatment, so b and the atoms' spins compare the functionals more fairly. The field gradients weren't tested in that way. Quadrupole couplings of B, Zn, Ga, Ge and In may be somewhat off. Searching 61 defects again, with three times the random moves, found a lower state at 7 of their 183 stable charges (4%).", "definitions": "Couplings are for H = S·A·I, with the state's whole spin S, and include the sign of the isotope's magnetic moment. The isotropic part a is the contact term. The axial part b is half of the dipolar principal value of largest size, so an axial tensor has a + 2b along its axis and a − b across it. At g = 2, 28.0 MHz splits a line by 1 mT. Vzz is the electric field gradient's principal value of largest size, and η is |Vxx − Vyy|/|Vzz|. In the methods other than HSE06, b and Vzz are from the principal values whose axes lie nearest to HSE06's. An atom's spin is the net spin, in electrons, of all the space that is nearer to it than to any other atom, so a vacancy's is shared among its neighbours. The parts by angular momentum are those within its PAW sphere, which misses much of a diffuse orbital and can take in some of a neighbour's. Places are in Å from the defect's middle. They and the axes are in the Cartesian frame of the primitive cell below. A small v is a vacancy.", "notes": ["Another state, with S = 3/2, was relaxed too, and in HSE06 lies 0.04 eV above this one, which is too close to tell which is the ground state.", "In PBEsol on the mesh a level is partly filled, or a filled one lies above an empty one, so there the state isn't a gapped ground state at this spin."], "structure_in_HSE06": {"in_words": "One Au lies on a 4-fold site of Si, with 4 Si at 2.43 to 2.48 Å and 1 Na at 2.67 Å. One Na lies between the sites, with 9 Si at 2.52 to 2.85 Å and 1 Au at 2.67 Å. Those two atoms are 2.67 Å apart.", "atoms_as_element_x_y_z_spin": ["Au 0.00 -1.34 0.00 0.16", "Na 0.00 1.34 0.00 0.01", "Si -1.45 -2.63 -1.45 0.18", "Si 1.45 -2.63 1.45 0.18", "Si 1.51 -0.09 -1.51 0.01", "Si -1.51 -0.09 1.51 0.01", "Si -1.43 2.84 -1.43 0.00", "Si 1.43 2.84 1.43 0.00", "Si 0.03 1.41 -2.78 0.02", "Si -0.03 1.41 2.78 0.02", "Si -2.78 1.41 0.03 0.02", "Si 2.78 1.41 -0.03 0.02", "Si 0.00 4.19 0.00 0.00"]}, "spin_on_all_atoms_by_element": {"HSE06": {"Au": 0.16, "Na": 0.01, "Si": 0.84}, "DD-PBE0": {"Au": 0.14, "Na": 0.01, "Si": 0.85}, "r²SCAN": {"Au": 0.14, "Na": 0.01, "Si": 0.85}, "PBEsol": {"Au": 0.12, "Na": 0.01, "Si": 0.87}, "PBEsol on the mesh": {"Au": 0.13, "Na": 0.01, "Si": 0.86}}, "isotopes": {"¹⁹⁷Au": {"I": "3/2", "γ/2π_MHz/T": 0.741, "Q_barn": 0.547, "natural_abundance_percent": 100.0, "tests_on_radicals": {"with pure d spin": {"all_electron_a_in_HSE06_MHz": -179, "VASP's_error_percent": {"HSE06": -9, "PBEsol": 14}}, "with s-like spin": {"all_electron_a_in_HSE06_MHz": 2786, "VASP's_error_percent": {"HSE06": 5, "r²SCAN": 8, "PBEsol": 12}}, "VASP's_error_in_b_in_HSE06_percent": 25}}, "²³Na": {"I": "3/2", "γ/2π_MHz/T": 11.269, "Q_barn": 0.104, "natural_abundance_percent": 100.0, "tests_on_radicals": {"with s-like spin": {"all_electron_a_in_HSE06_MHz": 877, "VASP's_error_percent": {"HSE06": -3, "r²SCAN": -13, "PBEsol": -3}}}}, "²⁹Si": {"I": "1/2", "γ/2π_MHz/T": -8.465, "natural_abundance_percent": 4.6832, "tests_on_radicals": {"with s-like spin": {"all_electron_a_in_HSE06_MHz": -416, "VASP's_error_percent": {"HSE06": 1, "r²SCAN": -5, "PBEsol": 2}}, "with pure p spin": {"all_electron_a_in_HSE06_MHz": -145, "VASP's_error_percent": {"HSE06": 3, "r²SCAN": -15, "PBEsol": 8}}, "VASP's_error_in_b_in_HSE06_percent": -1}}}, "about_the_shells": "No symmetry was imposed on the runs. The approximate point group has those of the crystal's operations that keep the nearby atoms within 0.07 Å (0.2 Å in a flexible network, if its bonds match), and the main spins and their couplings within 15%, in HSE06 or on a mesh if one was run. Spins and tensors are averaged over it, since the supercell and its k-point often have less symmetry than the defect. Where they split like nuclei by more than that, the group found is too low. A shell is the nuclei of one element that lie about as far from the defect's middle and whose principal values match within about 5% of the largest, by symmetry or by chance. Its values are their mean, and its place, neighbours and axis are those of one of them. Only the defect's own atoms, those with the most spin and the most strongly coupled are given, and none that lies nearly as close to the defect's image in the next cell. The values are for one frozen structure, whose spin can be gathered on fewer atoms than ESR finds. A real centre that hops or tunnels between like distortions shows their average, and one on another of the host's sites may differ.", "approximate_point_group": "C2v", "shells": [{"nucleus": "¹⁹⁷Au", "count": 1, "role": "the defect's own", "place_Å": "0.00 -1.34 0.00", "from_the_nearest_atom_with_the_most_spin_Å": 2.43, "neighbours": "4 Si at 2.43 to 2.48 Å and 1 Na at 2.67 Å", "spin_on_each_atom": {"HSE06": 0.156, "DD-PBE0": 0.142, "r²SCAN": 0.145, "PBEsol": 0.123, "PBEsol on the mesh": 0.134}, "spin_in_its_sphere_in_HSE06": {"s": -0.003, "p": 0.085, "d": 0.02}, "isotropic_a_MHz": {"HSE06": -34.6, "DD-PBE0": -25.5, "r²SCAN": -38.6, "PBEsol": -12.3, "PBEsol on the mesh": -14.0}, "core's_part_of_a_in_HSE06_MHz": -1.14, "axial_b_MHz": {"HSE06": 17.9, "DD-PBE0": 15.7, "r²SCAN": 15.9, "PBEsol": 13.2, "PBEsol on the mesh": 12.2}, "principal_values_in_HSE06_MHz": [-56.6, -48.4, 1.15], "axis_of_b_in_HSE06": "0.71 0.00 0.71"}, {"nucleus": "²³Na", "count": 1, "role": "the defect's own", "place_Å": "0.00 1.34 0.00", "from_the_nearest_atom_with_the_most_spin_Å": 4.47, "neighbours": "9 Si at 2.52 to 2.85 Å and 1 Au at 2.67 Å", "spin_on_each_atom": {"HSE06": 0.005, "DD-PBE0": 0.005, "r²SCAN": 0.006, "PBEsol": 0.005, "PBEsol on the mesh": 0.007}, "isotropic_a_MHz": {"HSE06": 0.34, "DD-PBE0": 0.21, "r²SCAN": 0.62, "PBEsol": 0.2, "PBEsol on the mesh": 1.49}, "axial_b_MHz": {"HSE06": 0.42, "DD-PBE0": 0.37, "r²SCAN": 0.48, "PBEsol": 0.3, "PBEsol on the mesh": 0.44}, "principal_values_in_HSE06_MHz": [1.19, -0.14, -0.01], "axis_of_b_in_HSE06": "0.00 1.00 0.00", "quadrupole_coupling_eQVzz/h_MHz": {"HSE06": 0.22, "DD-PBE0": 0.33, "r²SCAN": 0.31, "PBEsol": 0.45, "PBEsol on the mesh": 0.35}}, {"nucleus": "²⁹Si", "count": 2, "role": "the one with the most spin in HSE06", "place_Å": "-1.45 -2.63 -1.45", "neighbours": "3 Si at 2.33 to 2.35 Å and 1 Au at 2.43 Å", "spin_on_each_atom": {"HSE06": 0.18, "DD-PBE0": 0.157, "r²SCAN": 0.164, "PBEsol": 0.13, "PBEsol on the mesh": 0.129}, "spin_in_its_sphere_in_HSE06": {"s": 0.007, "p": 0.07, "d": 0.002}, "isotropic_a_MHz": {"HSE06": -54.3, "DD-PBE0": -44.8, "r²SCAN": -57.7, "PBEsol": -38.7, "PBEsol on the mesh": -42.4}, "axial_b_MHz": {"HSE06": -23.3, "DD-PBE0": -20.2, "r²SCAN": -21.0, "PBEsol": -16.6, "PBEsol on the mesh": -16.0}, "principal_values_in_HSE06_MHz": [-101, -31.9, -30.2], "axis_of_b_in_HSE06": "0.61 0.49 0.61"}, {"nucleus": "²⁹Si", "count": 2, "place_Å": "-4.11 -2.64 -4.11", "from_the_nearest_atom_with_the_most_spin_Å": 3.76, "neighbours": "4 Si at 2.35 Å", "spin_on_each_atom": {"HSE06": 0.032, "DD-PBE0": 0.031, "r²SCAN": 0.032, "PBEsol": 0.03, "PBEsol on the mesh": 0.028}, "spin_in_its_sphere_in_HSE06": {"s": 0.002, "p": 0.013, "d": 0.001}, "isotropic_a_MHz": {"HSE06": -15.3, "DD-PBE0": -14.1, "r²SCAN": -18.8, "PBEsol": -14.9, "PBEsol on the mesh": -16.5}, "axial_b_MHz": {"HSE06": -4.62, "DD-PBE0": -4.46, "r²SCAN": -4.53, "PBEsol": -4.14, "PBEsol on the mesh": -3.62}, "principal_values_in_HSE06_MHz": [-24.6, -11.0, -10.4], "axis_of_b_in_HSE06": "0.63 0.45 0.63"}, {"nucleus": "²⁹Si", "count": 4, "place_Å": "0.03 1.41 -2.78", "from_the_nearest_atom_with_the_most_spin_Å": 4.5, "neighbours": "4 Si at 2.35 to 2.46 Å and 1 Na at 2.78 Å", "spin_on_each_atom": {"HSE06": 0.017, "DD-PBE0": 0.018, "r²SCAN": 0.018, "PBEsol": 0.017, "PBEsol on the mesh": 0.017}, "spin_in_its_sphere_in_HSE06": {"s": 0.001, "p": 0.007}, "isotropic_a_MHz": {"HSE06": -9.83, "DD-PBE0": -8.62, "r²SCAN": -11.7, "PBEsol": -7.93, "PBEsol on the mesh": -10.2}, "axial_b_MHz": {"HSE06": -2.53, "DD-PBE0": -2.51, "r²SCAN": -2.63, "PBEsol": -2.38, "PBEsol on the mesh": -2.17}, "principal_values_in_HSE06_MHz": [-14.9, -7.42, -7.18], "axis_of_b_in_HSE06": "0.64 -0.47 0.60"}, {"nucleus": "²⁹Si", "count": 2, "place_Å": "-2.77 -1.24 -2.77", "from_the_nearest_atom_with_the_most_spin_Å": 2.33, "neighbours": "4 Si at 2.33 to 2.35 Å", "spin_on_each_atom": {"HSE06": 0.034, "DD-PBE0": 0.034, "r²SCAN": 0.031, "PBEsol": 0.032, "PBEsol on the mesh": 0.031}, "spin_in_its_sphere_in_HSE06": {"s": 0.001, "p": 0.01, "d": 0.003}, "isotropic_a_MHz": {"HSE06": -5.63, "DD-PBE0": -5.31, "r²SCAN": -9.32, "PBEsol": -6.04, "PBEsol on the mesh": -8.63}, "axial_b_MHz": {"HSE06": -4.18, "DD-PBE0": -4.01, "r²SCAN": -3.95, "PBEsol": -3.66, "PBEsol on the mesh": -3.35}, "principal_values_in_HSE06_MHz": [-14.0, -2.09, -0.8], "axis_of_b_in_HSE06": "0.68 -0.29 0.68"}, {"nucleus": "²⁹Si", "count": 4, "place_Å": "-4.09 -5.35 -1.36", "from_the_nearest_atom_with_the_most_spin_Å": 3.79, "neighbours": "4 Si at 2.35 to 2.37 Å", "spin_on_each_atom": {"HSE06": 0.016, "DD-PBE0": 0.015, "r²SCAN": 0.016, "PBEsol": 0.015, "PBEsol on the mesh": 0.015}, "spin_in_its_sphere_in_HSE06": {"s": 0.001, "p": 0.007}, "isotropic_a_MHz": {"HSE06": -8.31, "DD-PBE0": -7.29, "r²SCAN": -9.78, "PBEsol": -6.91, "PBEsol on the mesh": -9.42}, "axial_b_MHz": {"HSE06": -2.34, "DD-PBE0": -2.29, "r²SCAN": -2.34, "PBEsol": -2.16, "PBEsol on the mesh": -1.94}, "principal_values_in_HSE06_MHz": [-13.0, -6.05, -5.87], "axis_of_b_in_HSE06": "0.62 0.54 0.58"}, {"nucleus": "²⁹Si", "count": 2, "caution": "Some of these results are doubtful; see the notes after them.", "place_Å": "1.51 -0.09 -1.51", "from_the_nearest_atom_with_the_most_spin_Å": 3.9, "neighbours": "3 Si at 2.28 to 2.46 Å, 1 Au at 2.48 Å and 1 Na at 2.57 Å", "spin_on_each_atom": {"HSE06": 0.01, "DD-PBE0": 0.013, "r²SCAN": 0.011, "PBEsol": 0.015, "PBEsol on the mesh": 0.024}, "spin_in_its_sphere_in_HSE06": {"s": -0.001, "p": -0.001, "d": 0.003}, "isotropic_a_MHz": {"HSE06": 8.32, "DD-PBE0": 6.42, "r²SCAN": 5.43, "PBEsol": 4.31, "PBEsol on the mesh": -0.42}, "axial_b_MHz": {"HSE06": -0.71, "DD-PBE0": -0.74, "r²SCAN": -0.61, "PBEsol": -0.84, "PBEsol on the mesh": 0.09}, "principal_values_in_HSE06_MHz": [9.62, 8.45, 6.89], "notes_on_the_results": {"caution": ["Between the one k-point and the mesh, PBEsol differs by over a third in this shell's largest hyperfine coupling, so every method is rough there."]}}], "agreement_between_methods": {"about": "Each is against HSE06. The overlap is 1 − Σ|s − s′|/Σ(|s| + |s′|) over all atoms, and is 1 where their spins are the same. The counts and the mean are over the shells above that have a principal value of 5 MHz or more in HSE06, and the mean is of the changes' sizes, in the principal value whose axis lies nearest to that of HSE06's largest.", "DD-PBE0": {"overlap_of_the_atoms'_spins": 0.94, "shells_with_the_same_sign_of_a": "7 of 7", "same_strongest_shell": true, "mean_change_in_the_largest_principal_value_percent": 12}, "r²SCAN": {"overlap_of_the_atoms'_spins": 0.95, "shells_with_the_same_sign_of_a": "7 of 7", "same_strongest_shell": true, "mean_change_in_the_largest_principal_value_percent": 14}, "PBEsol": {"overlap_of_the_atoms'_spins": 0.85, "shells_with_the_same_sign_of_a": "7 of 7", "same_strongest_shell": true, "mean_change_in_the_largest_principal_value_percent": 23}}, "host_crystal": {"space_group": "Fd-3m", "primitive_cell_Å": ["0.0000 2.7221 -2.7221", "-2.7221 -2.7221 0.0000", "0.0000 2.7221 2.7221"], "supercell_matrix": [[-3, -6, -3], [-3, 0, 3], [-3, 0, -3]], "nearest_image_Å": 16.3}, "run_times": ["a rough start in PBEsol or PBEsol+U, an HSE06 relaxation, and the couplings in HSE06 and then in the three other methods, and in PBEsol on a mesh, in VASP (217 atoms): 4,333 s on 32 vCPUs (Intel Xeon).", "a rough start in PBEsol or PBEsol+U and an HSE06 relaxation of the other state, in VASP (217 atoms): 1,045 s on 32 vCPUs (AMD EPYC)."]}